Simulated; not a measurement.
{"formula": "KBiGeS3", "space_group": "P2_1/m", "property": "refractive index and optical absorption", "method": {"name": "r²SCAN with spin–orbit coupling, by independent particles, with the shift that would give HSE06's gap without the coupling, and without excitons, local fields or phonons", "program": "dft", "known_error": "In our tests it missed 15 measured gaps of compounds of Tl, Pb or Bi by 0.4 eV on average, mostly too low, and eight refractive indices were 4% too high."}, "notes": ["Each transition is smeared by 0.1 eV, which limits how well an onset is placed.", "The remaining notes are on the crystal's structure and ground state.", "Without spin–orbit coupling, the gap in r²SCAN+rVV10 of a compound of Pb, Bi or Po can be far wider than the real one, as it is in PbTe and Bi₂Te₃.", "With spin–orbit coupling a gap in r²SCAN+rVV10 is usually too narrow, so it needn't be nearer the real one than the gap without."], "caution": "Some of these results are doubtful; see the notes after them.", "values": {"refractive_index_at_long_wavelengths": 2.95, "electronic_permittivity": 8.68, "refractive_index_at_589_nm": 3.64, "refractive_index_at_589_nm_by_polarisation": {"at 36° from c": 2.89, "at 53° from a": 3.45, "along b": 4.44}, "birefringence_at_long_wavelengths": 0.689, "birefringence_at_589_nm": 1.551, "abbe_number": null, "onset_of_direct_absorption_at_1_per_μm_eV": 1.5, "onset_above_band_gap_eV": 0.2, "onset_of_direct_absorption_at_10_per_μm_eV": 2.08, "direct_absorption_at_589_nm_per_μm": 11, "efficiency_of_an_ideal_solar_cell_0.5_μm_thick_by_direct_absorption_percent": 26.4}, "structure": {"cell": {"a": 8.134, "b": 3.887, "c": 10.83, "beta": 107.2}, "sites": [["K", "2e", 0.251, 0.25, 0.2953], ["Bi", "2e", 0.6443, 0.25, 0.154], ["Ge", "2e", 0.1262, 0.25, 0.5598], ["S", "2e", 0.0856, 0.25, 0.7609], ["S", "2e", 0.6063, 0.25, 0.8855], ["S", "2e", 0.6677, 0.25, 0.4175]], "relaxed_in": "r²SCAN+rVV10", "starting_structure": "a calculated one from the Alexandria database"}, "ground_state": {"method": "r²SCAN+rVV10", "program": "dft", "energy_above_hull_meV_per_atom": 71, "magnetic_order": "none"}, "notes_on_the_results": {"notes": ["Every transition is moved up by 0.33 eV, which without the coupling would make the least direct gap 1.78 eV, as in HSE06. The coupling narrows r²SCAN's least direct gap by 0.28 eV, to 1.17 eV, which the shift makes 1.50 eV. It narrows r²SCAN's band gap by 0.26 eV, and the same change turns the 1.56 eV in HSE06 into 1.30 eV.", "The absorption at 589 nm is rough: near that height above the edge, a sum on this k-mesh without the coupling is up to 20% off the converged absorption. The absorption that is given below without the coupling is the converged one.", "Some polarisation reaches 1 per μm at 1.50 eV, and at 1.97 eV all of them do, a spread of 0.47 eV. The first polarisation lies along b and the last at 24° from c, 90° apart.", "Up to 9 eV, the mean ε₂, smoothed by 0.1 eV, has peaks of 2.9 at 1.6 eV, 12 at 4.3 eV and 9.7 at 5.4 eV.", "Light of 589 nm lies above the direct gap, so the index there is the real part of a complex one, which we haven't tested and which can change fast with the wavelength. The mean index doesn't rise from 656 nm to 486, where it is 3.31 and 3.31, so it has no Abbe number.", "Sunlight (AM1.5G) offers 35.8 mA/cm² above the band gap of 1.30 eV, of which a film 500 nm thick on a mirror, with no reflection at its front, absorbs 28.7 by direct transitions. With only the radiative loss of a perfect absorber with that gap, a film's efficiency would be 26.4%.", "Without the coupling, by the same functional and shift, absorption would reach 1 per μm at 1.78 eV, which is 0.22 eV above its band gap of 1.56 eV; the spread between polarisations would be 0.65 eV; at 589 nm the absorption would be 11 per μm and the index 3.37; a film's efficiency would be 23.1%."]}, "run_times": {"this_property": ["r²SCAN single point, 2 runs (12 atoms): 8 s (30 k-points) and 23 s (120 k-points) on 4 vCPUs (Intel Xeon).", "r²SCAN single point with band energies (12 atoms, 30 k-points, bands at 70 k-points): 4 s on 16 vCPUs (AMD EPYC).", "r²SCAN single point with band energies, 2 runs (12 atoms, 30 k-points): 19 s (bands at 35 k-points) and 21 s (bands at 42 k-points) on 4 vCPUs (Intel Xeon).", "HSE06 single point with band energies (12 atoms, 48 k-points, bands at 5 k-points): 12 s on 16 vCPUs (AMD EPYC).", "r²SCAN+SOC single point with band energies (12 atoms, 30 k-points, with a search for the band edges over many further k-points): 14 s on 16 vCPUs (Intel Xeon).", "r²SCAN+SOC single point with independent-particle optics (12 atoms, 120 k-points, 960-point k-mesh for the optics, 230 bands): 3.1 min on 16 vCPUs (AMD EPYC).", "r²SCAN single point with independent-particle optics (12 atoms, 120 k-points, 960-point k-mesh for the optics, 115 bands): 53 s on 16 vCPUs (Intel Xeon).", "r²SCAN single point with independent-particle optics (12 atoms, 60 k-points, 30-point k-mesh for the optics, 115 bands, k·p interpolation between the k-points): 72 s on 4 vCPUs (Intel Xeon).", "Together these used 82 vCPU-minutes."]}}